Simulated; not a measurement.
{"formula": "La5Zn5Ga2", "space_group": "C2/m", "property": "electric field gradients and quadrupole couplings", "method": {"name": "r²SCAN", "program": "dft", "known_error": "In our tests on 74 crystals, 83 quadrupole couplings of various elements lay typically 10% from the measured ones, and within 25% four times in five, though small ones can be far off."}, "notes": ["The gradients are for atoms at rest. Vzz is the tensor's principal value of largest size. A coupling is the size of eQVzz/h, for the isotope's tabulated quadrupole moment Q (Stone, IAEA, INDC(NDS)-0833, 2021). A site's number counts its element's sites in the structure's order."], "caution": "Some of these results are doubtful; see the notes after them.", "structure": {"cell": {"a": 15.863, "b": 4.33, "c": 11.576, "beta": 129.5}, "sites": [["La", "2a", 0, 0, 0], ["La", "4i", 0.301, 0, 0.397], ["La", "4i", 0.3799, 0, 0.1943], ["Zn", "2c", 0, 0, 0.5], ["Zn", "4i", 0.0766, 0, 0.3504], ["Zn", "4i", 0.2986, 0, 0.8617], ["Ga", "4i", 0.3959, 0, 0.7395]], "relaxed_in": "r²SCAN", "starting_structure": "a calculated one from the Alexandria database"}, "values": {"sites": {"La1": {"Vzz_1e21_V_per_m2": 9.41, "asymmetry": 0.14, "isotope": "139La", "quadrupole_coupling_size_MHz": 46.9, "highest_NQR_line_MHz": 10.0}, "La2": {"Vzz_1e21_V_per_m2": 18.1, "asymmetry": 0.02, "isotope": "139La", "quadrupole_coupling_size_MHz": 90.2, "highest_NQR_line_MHz": 19.3}, "La3": {"Vzz_1e21_V_per_m2": -15.1, "asymmetry": 0.85, "isotope": "139La", "quadrupole_coupling_size_MHz": 75.0, "highest_NQR_line_MHz": 14.8}, "Zn1": {"Vzz_1e21_V_per_m2": -4.8, "asymmetry": 0.01, "isotope": "67Zn", "quadrupole_coupling_size_MHz": 14.2, "highest_NQR_line_MHz": 4.25}, "Zn2": {"Vzz_1e21_V_per_m2": 7.09, "asymmetry": 0.29, "isotope": "67Zn", "quadrupole_coupling_size_MHz": 20.9, "highest_NQR_line_MHz": 6.18}, "Zn3": {"Vzz_1e21_V_per_m2": -4.12, "asymmetry": 0.61, "isotope": "67Zn", "quadrupole_coupling_size_MHz": 12.1, "highest_NQR_line_MHz": 3.43}, "Ga": {"Vzz_1e21_V_per_m2": 1.85, "asymmetry": 0.14, "Vzz_axis": "at 89° to its shortest bond (to Zn)", "isotope": "69Ga", "quadrupole_coupling_size_MHz": 7.65, "highest_NQR_line_MHz": 3.84}}}, "ground_state": {"method": "r²SCAN", "program": "dft", "energy_above_hull_meV_per_atom": 94, "magnetic_order": "none"}, "notes_on_the_results": {"notes": ["By Löwdin's projections, Ga's p orbital along the axis of Vzz holds 0.93 electrons, and the two across it 1.00 each on average. These counts move charge from anions to cations, so they compare only between sites with like neighbours, and to about 0.03 electron. In our tests an imbalance of under 0.2 electron followed the gradient poorly.", "At La1, La2, La3, Zn1, Zn2 and Zn3, a coarser mesh of k-points may change the gradient by up to a quarter, or by 0.04 × 10²¹ V/m² where it is small.", "Where the asymmetry is near 1, Vzz's sign and axis say little."]}, "run_times": {"this_property": ["r²SCAN single point with electric field gradients, 2 runs (12 atoms): 12 s (300 k-points) and 68 s (640 k-points) on 16 vCPUs.", "r²SCAN single point (12 atoms, 300 k-points): 32 s on 16 vCPUs (Intel Xeon).", "Together these used 30 vCPU-minutes."]}}